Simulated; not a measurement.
{"formula": "HfBr2Cl6", "space_group": "C2/c", "property": "spin–orbit splittings at the band edges", "method": {"name": "r²SCAN with spin–orbit coupling", "program": "dft", "known_error": "In our tests on 11 semiconductors with no atom heavier than tellurium, r²SCAN's split-off energies were typically 5% under the measured ones (in Carrier and Wei, arXiv:cond-mat/0403409), while its gaps are usually too narrow, and its spin splittings have had only one test against measurement (Sakano et al., arXiv:1205.3005)."}, "notes": ["The bands, and so the gap, were made self-consistent with spin–orbit coupling, with no atom moved.", "The crystal has an inversion, which with time reversal keeps every level twofold, so no band's spins are split.", "Coordinates of k are in the reciprocal axes of the conventional cell.", "The remaining notes are on the crystal's structure and ground state.", "The gap of a halide in r²SCAN+rVV10 is typically 25 to 35% too narrow, by our tests."], "caution": "The crystal's structure or ground state is in some doubt; see the notes after the results.", "values": {"r²SCAN_gap_without_the_coupling_eV": 2.49, "r²SCAN_gap_with_the_coupling_eV": 2.45, "valence_top_at": "Γ", "conduction_bottom_at": "near k = (0.5, 0, −0.46)", "valence_spin_splitting_meV": 0, "valence_spin_splitting_coefficient_α_eV_Å": 0, "conduction_spin_splitting_meV": 0, "conduction_spin_splitting_coefficient_α_eV_Å": 0}, "structure": {"cell": {"a": 14.331, "b": 11.942, "c": 6.789, "beta": 115.18}, "sites": [["Hf", "4e", 0, 0.091, 0.25], ["Br", "8f", 0.1339, 0.5005, 1.0012], ["Cl", "8f", 0.0982, 0.0709, 0.6569], ["Cl", "8f", 0.1224, 0.2165, 0.2483], ["Cl", "8f", 0.1338, 0.36, 0.7558]], "relaxed_in": "r²SCAN+rVV10", "starting_structure": "a calculated one from the Alexandria database"}, "ground_state": {"method": "r²SCAN+rVV10", "program": "dft", "energy_above_hull_meV_per_atom": 41, "magnetic_order": "none"}, "notes_on_the_results": {"notes": ["Without the coupling, neither edge is a threefold level that lies clear of the other bands, so no split-off energy is given.", "The remaining notes are on the crystal's structure and ground state.", "The crystal's relaxation moved far from the starting structure."]}, "run_times": {"this_property": ["r²SCAN single point (18 atoms, 24 k-points): 18 s on 4 vCPUs (Intel Xeon).", "r²SCAN single point (18 atoms, 90 k-points): 4 s on 16 vCPUs (AMD EPYC).", "r²SCAN single point with band energies, 3 runs (18 atoms, 24 k-points): from 5 s (bands at 16 k-points) to 20 s (bands at 51 k-points) on 16 vCPUs, summing to 32 s.", "r²SCAN+SOC single point with band energies (18 atoms, 24 k-points, with a search for the band edges over many further k-points): 13 s on 16 vCPUs (AMD EPYC).", "Together these used 14 vCPU-minutes."]}}